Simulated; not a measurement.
{"formula": "BaAg2MgF6", "space_group": "P2_1/c", "property": "phonon spectrum", "method": {"name": "harmonic phonons by finite displacements in r²SCAN", "program": "Our DFT code for the forces and phonopy 4.13 for the interpolation, with our own scripts for the force constants and sums", "known_error": "In our tests of r²SCAN, 11 of 136 crystals with a measured structure had an imaginary mode, and in 7 crystals whose lowest mode was at 20i to 73i cm⁻¹, VASP's lay within 9 cm⁻¹ of it."}, "notes": ["The force constants are from frozen waves at 8 distinct wavevectors, on a superlattice that is at least 11 Å across.", "The LO–TO splitting is from Born charges and ε∞ found by perturbation theory in our DFT code with r²SCAN.", "The optical frequencies at Γ are without the shift of the longitudinal modes.", "The zone's boundary is listed only where a wave doubles the cell.", "The dispersion's lines are in the reciprocal axes of the conventional cell, and run from Γ up to the wave that doubles the primitive cell. A point with * is interpolated, which is least sure for the lowest branches, and can make a real mode imaginary. At ζ = 0 the longitudinal modes have their shift for that direction.", "A negative frequency is an imaginary one.", "Wavevectors q are in the reciprocal axes of the conventional cell.", "The remaining notes are on the crystal's structure and ground state.", "r²SCAN puts Cu's and Ag's filled d levels too high, so such a compound's gap is typically 1 to 2 eV too narrow, and can close."], "caution": "Some of these results are doubtful; see the notes after them.", "values": {"has_imaginary_modes": true, "most_imaginary_frequency_cm-1": -50, "most_imaginary_at": "q = (1/2, 0, 0)", "highest_frequency_cm-1": 525, "optical_frequencies_at_gamma_cm-1": [18, 38, 39, 49, 58, 61, 62, 65, 71, 74, 77, 80, 86, 94, 96, 97, 98, 106, 115, 122, 132, 133, 135, 163, 167, 174, 185, 186, 191, 194, 219, 222, 226, 238, 246, 251, 264, 276, 285, 287, 294, 298, 307, 311, 320, 324, 324, 328, 352, 366, 373, 394, 415, 432, 432, 482, 483], "highest_longitudinal_frequency_at_gamma_cm-1": 525, "frequencies_at_zone_boundary_cm-1": {"q = (1/2, 0, 0)": [-50, -29, -18, 28, 45, 52, 56, 63, 64, 65, 69, 72, 74, 76, 85, 89, 91, 104, 110, 111, 113, 126, 128, 135, 136, 147, 159, 171, 174, 184, 197, 209, 214, 220, 226, 228, 238, 244, 245, 252, 281, 283, 285, 287, 298, 300, 305, 308, 328, 330, 333, 333, 378, 381, 401, 418, 427, 429, 509, 517], "q = (0, 1/2, 1/2)": [-41, -41, 42, 42, 44, 44, 49, 49, 49, 49, 78, 78, 78, 78, 93, 93, 103, 103, 110, 110, 121, 121, 128, 128, 130, 130, 172, 172, 180, 180, 199, 199, 215, 215, 225, 225, 238, 238, 260, 260, 271, 271, 286, 286, 312, 312, 313, 313, 326, 326, 330, 330, 376, 376, 426, 426, 432, 432, 502, 502], "q = (1/2, 1/2, 0)": [-28, -28, 34, 34, 44, 44, 55, 55, 59, 59, 66, 66, 82, 82, 86, 86, 90, 90, 103, 103, 121, 121, 131, 131, 141, 141, 162, 162, 178, 178, 192, 192, 214, 214, 225, 225, 244, 244, 260, 260, 279, 279, 284, 284, 295, 295, 308, 308, 335, 335, 358, 358, 377, 377, 411, 411, 438, 438, 490, 490], "q = (1/2, 0, 1/2)": [11, 11, 30, 30, 40, 40, 48, 48, 58, 58, 67, 67, 75, 75, 87, 87, 95, 95, 116, 116, 121, 121, 127, 127, 138, 138, 164, 164, 182, 182, 200, 200, 212, 212, 219, 219, 244, 244, 265, 265, 273, 273, 285, 285, 303, 303, 307, 307, 325, 325, 350, 350, 377, 377, 401, 401, 428, 428, 514, 514], "q = (0, 1/2, 0)": [16, 16, 37, 37, 46, 46, 48, 48, 65, 65, 68, 68, 79, 79, 88, 88, 98, 98, 113, 113, 117, 117, 119, 119, 135, 135, 168, 168, 173, 173, 197, 197, 217, 217, 228, 228, 234, 234, 267, 267, 274, 274, 283, 283, 302, 302, 320, 320, 330, 330, 336, 336, 390, 390, 408, 408, 436, 436, 502, 502], "q = (0, 0, 1/2)": [20, 20, 33, 33, 35, 35, 52, 52, 59, 59, 68, 68, 76, 76, 87, 87, 92, 92, 101, 101, 108, 108, 134, 134, 142, 142, 174, 174, 179, 179, 202, 202, 209, 209, 221, 221, 238, 238, 268, 268, 277, 277, 293, 293, 299, 299, 316, 316, 326, 326, 335, 335, 375, 375, 432, 432, 438, 438, 484, 484], "q = (1/2, 1/2, 1/2)": [28, 28, 36, 36, 41, 41, 58, 58, 61, 61, 62, 62, 79, 79, 86, 86, 92, 92, 103, 103, 114, 114, 119, 119, 139, 139, 167, 167, 175, 175, 194, 194, 216, 216, 231, 231, 232, 232, 257, 257, 280, 280, 286, 286, 299, 299, 324, 324, 336, 336, 352, 352, 377, 377, 406, 406, 437, 437, 491, 491]}, "dispersion_cm-1": {"(ζ, 0, 0)": {"ζ = 0": [0, 0, 0, 18, 38, 42, 49, 58, 61, 62, 65, 74, 77, 78, 80, 87, 94, 96, 97, 106, 115, 122, 132, 132, 133, 135, 163, 167, 174, 186, 191, 194, 211, 222, 226, 230, 238, 247, 251, 264, 276, 285, 294, 294, 298, 307, 320, 324, 324, 325, 328, 352, 367, 373, 415, 423, 432, 432, 483, 510], "ζ = 1/4*": [-31, 16, 19, 31, 46, 48, 56, 56, 59, 63, 64, 65, 74, 79, 82, 91, 95, 100, 102, 104, 113, 119, 127, 133, 135, 150, 160, 169, 181, 183, 190, 204, 209, 219, 222, 231, 235, 245, 257, 268, 270, 278, 289, 293, 297, 305, 312, 312, 327, 328, 330, 344, 372, 377, 409, 420, 430, 430, 500, 509], "ζ = 1/2": [-50, -29, -18, 28, 45, 52, 56, 63, 64, 65, 69, 72, 74, 76, 85, 89, 91, 104, 110, 111, 113, 126, 128, 135, 136, 147, 159, 171, 174, 184, 197, 209, 214, 220, 226, 228, 238, 244, 245, 252, 281, 283, 285, 287, 298, 300, 305, 308, 328, 330, 333, 333, 378, 381, 401, 418, 427, 429, 509, 517]}, "(0, ζ, 0)": {"ζ = 0": [0, 0, 0, 32, 38, 39, 49, 58, 61, 62, 66, 71, 74, 77, 80, 86, 94, 96, 97, 99, 106, 116, 122, 132, 135, 139, 163, 167, 178, 185, 186, 192, 203, 219, 226, 238, 246, 250, 251, 264, 276, 287, 294, 298, 302, 307, 311, 320, 324, 325, 328, 352, 366, 394, 414, 431, 432, 432, 482, 508], "ζ = 1/4*": [13, 26, 27, 34, 38, 47, 53, 57, 62, 65, 69, 72, 73, 81, 82, 86, 96, 96, 99, 102, 106, 116, 120, 124, 138, 141, 163, 169, 172, 181, 191, 199, 209, 218, 226, 236, 238, 242, 259, 269, 272, 282, 283, 297, 301, 303, 317, 317, 325, 328, 337, 345, 373, 399, 408, 416, 432, 439, 490, 507], "ζ = 1/2": [16, 16, 37, 37, 46, 46, 48, 48, 65, 65, 68, 68, 79, 79, 88, 88, 98, 98, 113, 113, 117, 117, 119, 119, 135, 135, 168, 168, 173, 173, 197, 197, 217, 217, 228, 228, 234, 234, 267, 267, 274, 274, 283, 283, 302, 302, 320, 320, 330, 330, 336, 336, 390, 390, 408, 408, 436, 436, 502, 502]}, "(0, 0, ζ)": {"ζ = 0": [0, 0, 0, 18, 38, 49, 49, 58, 61, 62, 65, 74, 77, 80, 80, 88, 94, 96, 97, 103, 106, 115, 122, 132, 133, 147, 167, 174, 177, 186, 191, 194, 212, 220, 222, 226, 238, 251, 252, 264, 276, 285, 292, 294, 298, 307, 312, 324, 324, 328, 329, 352, 373, 375, 415, 432, 432, 448, 483, 485], "ζ = 1/4*": [7, 17, 22, 32, 37, 44, 47, 51, 58, 63, 69, 70, 77, 78, 84, 90, 92, 95, 96, 104, 107, 108, 128, 136, 137, 145, 168, 176, 177, 183, 195, 198, 209, 217, 220, 231, 232, 244, 261, 269, 274, 283, 289, 297, 297, 304, 313, 320, 325, 328, 330, 344, 374, 375, 423, 432, 432, 446, 483, 485], "ζ = 1/2": [20, 20, 33, 33, 35, 35, 52, 52, 59, 59, 68, 68, 76, 76, 87, 87, 92, 92, 101, 101, 108, 108, 134, 134, 142, 142, 174, 174, 179, 179, 202, 202, 209, 209, 221, 221, 238, 238, 268, 268, 277, 277, 293, 293, 299, 299, 316, 316, 326, 326, 335, 335, 375, 375, 432, 432, 438, 438, 484, 484]}}, "density_of_states": {"bin_width_cm-1": 40, "percent_of_modes": [5, 16, 14, 7, 9, 10, 7, 10, 7, 3, 6, 0, 3, 0], "percent_imaginary": 2.1}, "mean_frequency_cm-1": null, "zero_point_energy_meV_per_atom": null, "vibrational_entropy_J_per_K_mol_atoms": null, "isochoric_heat_capacity_J_per_K_mol_atoms": null}, "structure": {"cell": {"a": 5.823, "b": 6.224, "c": 10.258, "beta": 125.16}, "sites": [["Ag", "4e", 0.2503, 0.045, 0.7374], ["Ba", "2a", 0, 0, 0], ["Mg", "2d", 0.5, 0, 0.5], ["F", "4e", 0.1666, 0.1056, 0.2892], ["F", "4e", 0.2499, 0.6509, 0.0376], ["F", "4e", 0.4542, 0.2371, 0.1005]], "relaxed_in": "r²SCAN", "starting_structure": "a calculated one from the Alexandria database"}, "ground_state": {"method": "r²SCAN", "program": "our DFT code", "energy_above_hull_meV_per_atom": 77, "magnetic_order": "none"}, "notes_on_the_results": {"notes": ["There are imaginary modes at 3 of the 8 wavevectors that were calculated. The lowest calculated mode is 50i cm⁻¹ at q = (1/2, 0, 0). It has 43% of its kinetic energy on Ba, 39% on F and 18% on Ag. F moves furthest. So the crystal would distort at 0 K, unless zero-point motion prevents it. Heat can make such a structure stable, which harmonic phonons can't show.", "The sums over the modes don't count as values, since they need every mode to be real. With every imaginary mode, which is 2.1% of all, taken as a real one of the same size, the sums over the zone give a mean frequency of 203 cm⁻¹, a zero-point energy of 37.7 meV per atom, and at 298 K an entropy of 33.8 and a heat capacity of 22.5 J/(K·mol of atoms). The lowest gap in the spectrum runs from 151 to 158 cm⁻¹."]}, "run_times": {"this_property": ["Our DFT code, r²SCAN single point (20 atoms, 64 k-points): 34 s on 4 vCPUs (Intel Xeon).", "Our DFT code, r²SCAN single point, 144 runs: from 9 s (20 atoms, 64 k-points) to 91 s (40 atoms, 32 k-points) on 16 vCPUs, summing to 68 min.", "Our DFT code, r²SCAN DFPT permittivity and Born charges with their ground state (20 atoms, 60 k-points, further k-points of its own for the field's response): 46 s on 16 vCPUs (AMD EPYC).", "phonopy, phonon spectrum and thermal properties from given force constants (20 atoms): 13 s on 4 vCPUs (Intel Xeon).", "phonopy, phonon density of states from given force constants (20 atoms): 4 s on 4 vCPUs (Intel Xeon).", "phonopy, phonon dispersion from given force constants (20 atoms): 1 s on 4 vCPUs (Intel Xeon).", "Together these used 18 vCPU-hours."]}}